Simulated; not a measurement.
{"material": "amorphous SiO₂/largely crystalline HfO₂ with an oxide layer of 75% Be and 25% Sc", "family": "dipole layers between amorphous silica and largely crystalline hafnia", "design": {"dopant": "Sc", "codopant": "Be", "share": 75}, "added_cations_1e14_per_cm2": {"Be": 5.44, "Sc": 1.81}, "method": "Learned potentials made this structure. NEP89 quenched the two films, and PET-MAD relaxed them, and then, with every mass set to 25 u, melted the middle of the stack at 5000 K, held it at 3200 K for 4.5 ps, cooled it to 1400 K in 9 ps and then to 100 K, and relaxed it. r²SCAN at 500 eV (PAW, Γ point, dipole correction) then relaxed it for up to 12 steps, towards 0.12 eV/Å. Atoms tagged 0 stayed where the potentials put them, and those tagged 2 moved as one body. The undoped stacks' and crystalline oxides' values were calculated beforehand in the DFT code, with the same PAW files. A threshold shift is the vacuum step of a blank, which is the same stack with a layer of HfO₂, less this stack's.", "check_against_measurements": "This method missed its check: for six elements, differences between mean shifts were 0.32 V off, where 0.25 was allowed and predicting no change gives 0.44. That supports a large change's direction, and not its size. The other quantities are unchecked. No measured shift was compared for Be. Measured with Sc alone, in other stacks: −0.05 V for a whole film of its oxide, with fixed charge taken out (Adachi et al., ECS Transactions 11(4), 157, 2007).", "limits": "There is no silicon channel, gate metal or fixed charge, and the layer was put at the interface by hand. The potentials have no explicit long-range electrostatics. PET-MAD's energies favour large dipoles more than r²SCAN's do, so it probably exaggerates differences between layers. The slab's free faces can set its gap. The melt's height is fixed by an assumed volume for each oxide, which the added thickness mostly repeats.", "note": "This is one small glass. Its step scatters from glass to glass by 0.6 to 1.2 V, depending on the layer, so only the mean of many is a prediction. A state's shares are as the DFT code divides it among the atoms, and another division would give other shares.", "zero_of_the_shifts": "The blank only adds HfO₂ to HfO₂, which should shift nothing, yet its vacuum step lies 0.26 ± 0.05 V from that of the stack with no layer, for an unknown cause. So the zero of these shifts is unsure by about that much, and those from the blank were mostly more negative than the measured ones.", "threshold_shift_of_all_cells_V": {"mean": 0.051, "standard_error": 0.065, "cells": 128, "mean_from_the_stack_with_no_layer": 0.316}, "r2SCAN": {"vacuum_step_hafnia_less_silica_eV": -1.315, "slab_gap_eV": 4.484, "highest_filled_state_shares": {"O": 0.95, "Si": 0.0, "Hf": 0.05, "Be": 0.0, "Sc": 0.0}, "lowest_empty_state_shares": {"O": 0.36, "Si": 0.0, "Hf": 0.4, "Be": 0.0, "Sc": 0.24}, "threshold_shift_V": -0.684, "largest_force_left_eV_per_angstrom": 0.321, "dopants": {"Be": {"effective_coordination_number": 3.21, "oxygen_bond_angstrom": 1.584, "share_of_its_oxygens_on_Si": 0.5, "share_of_its_oxygens_on_Hf": 0.5}, "Sc": {"effective_coordination_number": 5.13, "oxygen_bond_angstrom": 2.123, "share_of_its_oxygens_on_Si": 0.25, "share_of_its_oxygens_on_Hf": 0.67}}, "Si_O_Si_bridges": 44, "oxygens_on_one_Si": 9, "O_O_bonds": 0}, "HSE06_on_that_structure": {"vacuum_step_hafnia_less_silica_eV": -1.433, "slab_gap_eV": 5.584}, "structure_from_the_learned_potentials": {"cell_angstrom": [10.5, 10.5, 28.0], "elements": "O O O O Si O O Si O O O Si O O Si O O Si O O O O O O O O O O Si O Si O Si O O Si O Si O O O O Si O Si O O Si O O Si Si Si O O Si O O O O O Si Si O Si Si O Si Si Si O O O O O O O O O O O Hf Hf O Hf Hf O O O O O O O O O O O O O Hf O Hf O Hf O O O Hf O O O O Hf O O O O O Hf O Hf O Hf Hf Hf Hf Hf Hf Hf Hf O O O Hf Hf O O Hf O O O Hf O Hf O Be O Be Be O Be Be O O O O Be Sc O Sc O", "tags": "10111101010011110011001101001001100010001001010101010111000000010100100111211111222121211122212122222212121112221111221211211111212212222222111211111111111111111", "positions_angstrom": [[0.742, 1.701, 10.119], [8.316, 8.392, 5.57], [8.627, 0.164, 14.896], [1.95, 1.282, 14.585], [0.862, 3.165, 10.754], [4.537, 3.703, 11.658], [6.318, 6.711, 5.391], [9.289, 9.939, 13.619], [1.421, 1.264, 5.645], [7.009, 4.723, 11.542], [6.534, 1.057, 6.07], [5.37, 5.598, 6.083], [4.158, 10.384, 10.535], [4.458, 4.84, 9.364], [7.476, 10.128, 11.214], [0.971, 3.235, 12.416], [9.181, 1.003, 5.712], [1.27, 0.757, 8.942], [6.658, 0.744, 10.318], [10.015, 3.926, 10.185], [0.269, 9.429, 5.846], [5.67, 9.144, 5.878], [8.814, 0.029, 12.165], [3.253, 7.145, 9.589], [2.613, 5.385, 7.686], [7.281, 7.06, 12.234], [7.86, 4.992, 8.248], [8.038, 2.604, 7.428], [3.936, 3.549, 10.158], [3.978, 0.631, 5.846], [2.709, 4.539, 6.302], [6.429, 9.613, 12.303], [3.262, 6.961, 11.24], [3.137, 3.019, 6.599], [5.168, 0.045, 8.143], [8.206, 8.943, 8.47], [1.64, 9.89, 9.782], [0.126, 0.5, 6.229], [1.202, 4.577, 5.71], [2.591, 0.856, 8.015], [2.314, 3.632, 10.169], [9.595, 8.329, 7.892], [6.825, 8.054, 6.153], [4.725, 6.372, 11.63], [2.78, 1.459, 6.514], [4.594, 2.24, 9.488], [8.992, 4.563, 5.908], [7.31, 7.681, 13.708], [10.44, 6.802, 5.918], [0.413, 9.677, 13.88], [10.389, 5.257, 6.39], [2.692, 9.914, 11.042], [3.793, 6.082, 8.527], [2.144, 0.397, 12.165], [8.859, 6.121, 10.224], [5.46, 4.975, 12.077], [3.939, 5.173, 5.414], [8.042, 10.459, 7.905], [7.034, 8.044, 7.782], [0.086, 0.824, 7.841], [4.993, 6.322, 7.484], [9.786, 8.22, 6.276], [7.77, 4.099, 6.898], [8.061, 9.071, 10.085], [9.235, 4.966, 9.117], [5.167, 0.731, 9.622], [6.305, 4.276, 6.24], [5.329, 0.082, 6.52], [8.212, 5.834, 11.682], [7.97, 1.132, 6.793], [10.423, 5.112, 8.025], [2.953, 8.464, 11.751], [9.432, 5.683, 12.801], [8.811, 8.365, 13.687], [5.636, 7.109, 22.554], [9.733, 8.796, 16.953], [4.361, 3.576, 19.0], [7.652, 3.584, 15.516], [1.553, 0.146, 17.881], [9.643, 0.044, 18.935], [8.399, 1.857, 20.792], [1.679, 8.854, 22.181], [4.265, 0.106, 21.081], [6.907, 3.213, 18.405], [9.512, 3.607, 21.081], [6.327, 5.049, 15.402], [5.677, 5.352, 20.598], [6.015, 8.389, 14.333], [4.912, 4.216, 16.572], [6.839, 0.373, 17.928], [8.078, 7.103, 22.607], [2.826, 0.105, 22.605], [3.15, 5.356, 20.793], [4.583, 9.11, 16.777], [0.385, 7.107, 22.553], [9.858, 3.645, 18.978], [5.636, 3.605, 22.556], [0.428, 8.853, 20.596], [2.826, 3.605, 22.609], [1.678, 5.355, 22.181], [8.077, 0.104, 22.605], [6.931, 8.854, 22.182], [1.768, 7.382, 18.369], [1.679, 1.853, 22.181], [2.466, 5.484, 17.006], [0.427, 5.356, 20.594], [3.952, 1.706, 16.804], [0.565, 8.974, 18.49], [4.506, 7.174, 18.777], [3.149, 1.856, 20.792], [8.401, 8.854, 20.792], [8.398, 5.356, 20.791], [8.42, 7.129, 17.46], [4.56, 0.071, 19.045], [4.42, 10.394, 14.282], [2.219, 8.652, 15.72], [8.077, 3.606, 22.608], [5.677, 1.847, 20.599], [3.025, 3.608, 16.414], [0.426, 1.846, 20.597], [3.285, 0.05, 15.778], [5.493, 4.986, 13.672], [6.929, 1.853, 22.183], [5.86, 8.981, 18.481], [3.362, 7.325, 17.029], [0.751, 5.394, 18.373], [0.424, 1.768, 18.472], [8.486, 3.696, 17.285], [4.264, 3.606, 21.085], [5.369, 1.856, 18.429], [2.826, 7.105, 22.606], [5.677, 8.853, 20.598], [9.453, 1.824, 17.058], [9.515, 0.106, 21.08], [6.929, 5.355, 22.183], [3.149, 8.855, 20.791], [0.386, 3.607, 22.55], [4.264, 7.107, 21.082], [5.637, 0.106, 22.554], [0.385, 0.105, 22.553], [7.257, 5.461, 17.309], [8.513, 10.462, 16.88], [5.123, 6.751, 16.114], [9.515, 7.106, 21.079], [7.135, 8.66, 16.69], [5.74, 8.22, 15.882], [1.584, 3.296, 17.818], [9.457, 6.754, 14.035], [5.483, 9.646, 13.492], [9.816, 5.392, 17.021], [1.017, 8.333, 14.746], [1.516, 0.253, 13.48], [7.191, 7.497, 18.915], [9.847, 7.076, 18.957], [2.128, 3.914, 14.609], [2.124, 6.022, 11.905], [1.769, 2.651, 13.77], [1.043, 5.281, 13.277], [0.449, 6.917, 14.456], [5.638, 5.126, 18.519], [7.85, 6.545, 14.816]]}, "structure_after_r2SCAN": {"cell_angstrom": [10.5, 10.5, 28.0], "elements": "O O O O Si O O Si O O O Si O O Si O O Si O O O O O O O O O O Si O Si O Si O O Si O Si O O O O Si O Si O O Si O O Si Si Si O O Si O O O O O Si Si O Si Si O Si Si Si O O O O O O O O O O O Hf Hf O Hf Hf O O O O O O O O O O O O O Hf O Hf O Hf O O O Hf O O O O Hf O O O O O Hf O Hf O Hf Hf Hf Hf Hf Hf Hf Hf O O O Hf Hf O O Hf O O O Hf O Hf O Be O Be Be O Be Be O O O O Be Sc O Sc O", "tags": "10111101010011110011001101001001100010001001010101010111000000010100100111211111222121211122212122222212121112221111221211211111212212222222111211111111111111111", "positions_angstrom": [[0.759, 1.738, 10.096], [8.316, 8.392, 5.57], [8.523, 0.623, 14.571], [1.847, 1.628, 14.368], [0.814, 3.217, 10.719], [4.472, 3.71, 11.627], [6.318, 6.711, 5.391], [9.235, 10.348, 13.368], [1.421, 1.264, 5.645], [6.891, 4.867, 11.6], [6.534, 1.057, 6.07], [5.37, 5.598, 6.083], [4.204, 10.304, 10.515], [4.449, 4.838, 9.354], [7.537, 10.338, 11.068], [0.846, 3.377, 12.351], [9.181, 1.003, 5.712], [1.27, 0.757, 8.942], [6.587, 0.866, 10.267], [9.936, 3.902, 10.153], [0.269, 9.429, 5.846], [5.67, 9.144, 5.878], [8.82, 0.45, 11.899], [3.205, 7.183, 9.527], [2.613, 5.385, 7.686], [7.149, 7.286, 12.007], [7.86, 4.992, 8.248], [8.038, 2.604, 7.428], [3.86, 3.571, 10.138], [3.978, 0.631, 5.846], [2.709, 4.539, 6.302], [6.601, 9.723, 12.29], [3.136, 7.016, 11.171], [3.137, 3.019, 6.599], [5.168, 0.045, 8.143], [8.206, 8.943, 8.47], [1.63, 9.892, 9.775], [0.126, 0.5, 6.229], [1.202, 4.577, 5.71], [2.591, 0.856, 8.015], [2.248, 3.72, 10.128], [9.595, 8.329, 7.892], [6.825, 8.054, 6.153], [4.586, 6.415, 11.556], [2.78, 1.459, 6.514], [4.446, 2.225, 9.476], [8.992, 4.563, 5.908], [7.125, 8.27, 13.288], [10.44, 6.802, 5.918], [0.328, 10.075, 13.636], [10.389, 5.257, 6.39], [2.7, 9.943, 11.014], [3.793, 6.082, 8.527], [2.257, 0.539, 12.06], [8.816, 6.148, 10.183], [5.308, 5.038, 12.052], [3.939, 5.173, 5.414], [8.042, 10.459, 7.905], [7.034, 8.044, 7.782], [0.086, 0.824, 7.841], [4.993, 6.322, 7.484], [9.786, 8.22, 6.276], [7.77, 4.099, 6.898], [8.075, 9.157, 10.073], [9.235, 4.966, 9.117], [5.096, 0.756, 9.588], [6.305, 4.276, 6.24], [5.329, 0.082, 6.52], [8.07, 6.007, 11.619], [7.97, 1.132, 6.793], [10.423, 5.112, 8.025], [2.88, 8.506, 11.746], [9.269, 5.958, 12.751], [8.727, 8.784, 13.334], [5.484, 7.703, 22.19], [9.62, 9.346, 16.586], [4.249, 4.194, 18.639], [7.652, 4.164, 15.14], [1.447, 0.684, 17.55], [9.516, 0.609, 18.567], [8.247, 2.451, 20.428], [1.527, 9.448, 21.817], [4.113, 0.7, 20.718], [6.912, 3.627, 18.03], [9.36, 4.201, 20.717], [6.303, 5.575, 15.119], [5.525, 5.946, 20.234], [5.748, 8.68, 14.089], [4.932, 4.715, 16.346], [6.73, 0.904, 17.611], [7.926, 7.697, 22.243], [2.674, 0.699, 22.241], [2.998, 5.95, 20.429], [4.483, 9.593, 16.466], [0.233, 7.701, 22.189], [9.769, 4.219, 18.615], [5.484, 4.199, 22.192], [0.276, 9.447, 20.232], [2.674, 4.199, 22.245], [1.526, 5.949, 21.817], [7.925, 0.698, 22.241], [6.779, 9.448, 21.818], [1.619, 7.931, 18.046], [1.527, 2.447, 21.817], [2.386, 6.035, 16.691], [0.275, 5.95, 20.231], [3.859, 2.244, 16.476], [0.419, 9.526, 18.137], [4.296, 7.75, 18.518], [2.997, 2.45, 20.428], [8.249, 9.448, 20.428], [8.246, 5.95, 20.427], [8.276, 7.674, 17.099], [4.432, 0.666, 18.68], [4.469, 10.958, 14.047], [2.135, 9.146, 15.408], [7.925, 4.2, 22.244], [5.525, 2.441, 20.235], [3.024, 4.159, 16.211], [0.274, 2.44, 20.233], [3.254, 0.567, 15.508], [5.175, 5.112, 13.631], [6.777, 2.447, 21.819], [5.739, 9.6, 18.148], [3.207, 7.872, 16.755], [0.635, 5.932, 18.03], [0.345, 2.322, 18.122], [8.432, 4.219, 16.94], [4.112, 4.2, 20.721], [5.296, 2.49, 18.1], [2.674, 7.699, 22.242], [5.525, 9.447, 20.234], [9.409, 2.354, 16.681], [9.363, 0.7, 20.716], [6.777, 5.949, 21.819], [2.997, 9.449, 20.428], [0.234, 4.201, 22.187], [4.112, 7.701, 20.718], [5.485, 0.7, 22.19], [0.233, 0.699, 22.189], [7.226, 5.939, 17.049], [8.411, 11.015, 16.57], [5.09, 7.197, 16.073], [9.363, 7.7, 20.716], [7.027, 9.224, 16.353], [5.65, 8.644, 15.652], [1.524, 3.855, 17.561], [9.284, 7.209, 13.831], [5.39, 10.023, 13.355], [9.76, 5.954, 16.649], [0.922, 8.76, 14.48], [1.448, 0.61, 13.272], [6.959, 7.979, 18.524], [9.678, 7.666, 18.599], [1.975, 4.293, 14.474], [1.945, 6.111, 11.762], [1.64, 3.01, 13.671], [0.826, 5.59, 13.21], [0.322, 7.36, 14.207], [5.486, 5.929, 18.121], [7.707, 7.134, 14.56]]}, "run_times": ["melt and quench of 2 cells with the learned potential PET-MAD, 64 runs (161 atoms): 1,920 to 4,810 s each on 4 vCPUs (AMD EPYC, Intel Xeon).", "r²SCAN relaxation, 128 runs (161 atoms): 111 to 1,269 s each on 16 vCPUs (AMD EPYC, Intel Xeon).", "HSE06 single point, 4 runs (161 atoms): 605 to 812 s each on 16 vCPUs (AMD EPYC, Intel Xeon)."]}